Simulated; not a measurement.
{"formula": "C16H24Cl2N2O4", "space_group": "P-1", "property": "spin–orbit splittings at the band edges", "method": {"name": "r²SCAN with spin–orbit coupling", "program": "dft", "known_error": "In our tests on 11 semiconductors with no atom heavier than tellurium, r²SCAN's split-off energies were typically 5% under the measured ones (in Carrier and Wei, arXiv:cond-mat/0403409), while its gaps are usually too narrow, and its spin splittings have had only one test against measurement (Sakano et al., arXiv:1205.3005)."}, "notes": ["The bands, and so the gap, were made self-consistent with spin–orbit coupling, with no atom moved.", "The crystal has an inversion, which with time reversal keeps every level twofold, so no band's spins are split.", "Coordinates of k are in the reciprocal axes of the conventional cell."], "caution": "The crystal's structure or ground state is in some doubt; see the notes after the results.", "structure": {"cell": {"a": 5.095, "b": 8.584, "c": 10.194, "alpha": 113.84, "beta": 94.91, "gamma": 95.25}, "sites": [["C", "2i", 0.0266, 0.2919, 0.0702], ["C", "2i", 0.0586, 0.1664, 0.625], ["C", "2i", 0.0822, 0.1848, 0.1555], ["C", "2i", 0.1688, 0.8718, 0.4987], ["C", "2i", 0.2112, 0.0365, 0.6147], ["C", "2i", 0.2132, 0.2994, 0.3096], ["C", "2i", 0.2737, 0.4079, 0.075], ["C", "2i", 0.4658, 0.403, 0.3045], ["H", "2i", 0.0472, 0.7895, 0.0435], ["H", "2i", 0.0781, 0.3869, 0.3691], ["H", "2i", 0.1013, 0.8909, 0.8432], ["H", "2i", 0.1249, 0.6272, 0.8838], ["H", "2i", 0.2165, 0.0931, 0.1015], ["H", "2i", 0.2277, 0.4969, 0.0275], ["H", "2i", 0.2649, 0.2226, 0.3685], ["H", "2i", 0.274, 0.595, 0.2852], ["H", "2i", 0.3973, 0.6822, 0.7544], ["H", "2i", 0.4202, 0.3315, 0.0166], ["H", "2i", 0.4301, 0.5105, 0.5897], ["H", "2i", 0.4255, 0.4122, 0.77], ["O", "2i", 0.0898, 0.3147, 0.7262], ["O", "2i", 0.2991, 0.7534, 0.4885], ["N", "2i", 0.4002, 0.5118, 0.2266], ["Cl", "2i", 0.473, 0.078, 0.7519]], "relaxed_in": "r²SCAN+rVV10", "starting_structure": "a measured one from the Crystallography Open Database"}, "values": {"r²SCAN_gap_without_the_coupling_eV": 1.83, "r²SCAN_gap_with_the_coupling_eV": 1.83, "valence_top_at": "near k = (0.08, 0.38, 0.29)", "conduction_bottom_at": "zone-boundary point k = (0, 0, 0.5)", "valence_spin_splitting_meV": 0, "valence_spin_splitting_coefficient_α_eV_Å": 0, "conduction_spin_splitting_meV": 0, "conduction_spin_splitting_coefficient_α_eV_Å": 0}, "ground_state": {"method": "r²SCAN+rVV10", "program": "dft", "energy_above_hull_meV_per_atom": 199, "magnetic_order": "none"}, "notes_on_the_results": {"notes": ["Without the coupling, neither edge is a threefold level that lies clear of the other bands, so no split-off energy is given.", "The remaining notes are on the crystal's structure and ground state.", "In our tests on crystals of molecules, so narrow a gap in r²SCAN+rVV10 was typically 25 to 40% narrower than HSE06's, which may itself be too narrow."]}, "run_times": {"this_property": ["r²SCAN single point, 2 runs (48 atoms): 7 s (30 k-points) and 20 s (112 k-points) on 16 vCPUs (AMD EPYC).", "r²SCAN single point with band energies, 2 runs (48 atoms, 30 k-points): 13 s (bands at 46 k-points) and 17 s (bands at 113 k-points) on 16 vCPUs (AMD EPYC).", "r²SCAN+SOC single point with band energies (48 atoms, 30 k-points, with a search for the band edges over many further k-points): 26 s on 16 vCPUs (AMD EPYC).", "Together these used 22 vCPU-minutes."]}}